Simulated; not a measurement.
{"formula": "C4H7CdN3O6S", "space_group": "P-1", "property": "band gap", "method": {"name": "HSE06, without phonons or spin–orbit coupling, but for the values that name the coupling", "program": "dft"}, "notes": ["Coordinates of k are in the reciprocal axes of the conventional cell."], "values": {"band_gap_eV": 4.25, "gap_type": "indirect", "valence_top_at": "zone-boundary point k = (0.5, 0.5, 0.5)", "conduction_bottom_at": "Γ", "least_direct_gap_eV": 4.32, "least_direct_gap_at": "zone-boundary point k = (0.5, 0.5, 0.5)", "band_gap_with_spin_orbit_eV": 4.24}, "structure": {"cell": {"a": 6.135, "b": 8.382, "c": 9.814, "alpha": 66.99, "beta": 83.76, "gamma": 77.98}, "sites": [["Cd", "2i", 0.054, 0.2307, 0.3614], ["C", "2i", 0.0616, 0.5604, 0.4322], ["C", "2i", 0.2516, 0.1056, 0.813], ["C", "2i", 0.3993, 0.0261, 0.1697], ["C", "2i", 0.4347, 0.9252, 0.5473], ["O", "2i", 0.0999, 0.6986, 0.4399], ["O", "2i", 0.1141, 0.5145, 0.3248], ["O", "2i", 0.2253, 0.9607, 0.5387], ["O", "2i", 0.255, 0.575, 0.7784], ["O", "2i", 0.3164, 0.6283, 0.0429], ["O", "2i", 0.4527, 0.2183, 0.3748], ["N", "2i", 0.3626, 0.2295, 0.7313], ["N", "2i", 0.3891, 0.9486, 0.8751], ["N", "2i", 0.4205, 0.8548, 0.2562], ["H", "2i", 0.0731, 0.1241, 0.8289], ["H", "2i", 0.2346, 0.5888, 0.1372], ["H", "2i", 0.2835, 0.4612, 0.7686], ["H", "2i", 0.2891, 0.5643, 0.9842], ["H", "2i", 0.2939, 0.7908, 0.3198], ["H", "2i", 0.3462, 0.8255, 0.9436], ["H", "2i", 0.383, 0.6322, 0.7287], ["S", "2i", 0.1587, 0.176, 0.1206]], "relaxed_in": "r²SCAN+rVV10", "starting_structure": "a measured one from the Crystallography Open Database"}, "ground_state": {"method": "r²SCAN+rVV10", "program": "dft", "energy_above_hull_meV_per_atom": 136, "band_gap_eV": 3.24, "magnetic_order": "none"}, "notes_on_the_results": {"notes": ["The gap with spin–orbit coupling is HSE06's, less the 0.01 eV that the coupling takes from the gap in r²SCAN on this structure.", "The remaining notes are on the crystal's structure and ground state.", "Its volume ends 5% smaller than in the measured structure from which it began. The calculation leaves out thermal and zero-point expansion."], "on_the_method": {"known_error": "In our tests on crystals other than halides to which it gave 4 to 6 eV, HSE06 missed 14 measured band gaps by 0.4 eV on average, nearly always too narrow, and 28 edges of absorption by as much, either way."}}, "run_times": {"this_property": ["HSE06 single point with band energies (44 atoms, 12 k-points, bands at 7 k-points): 43 s on 16 vCPUs (AMD EPYC).", "r²SCAN single point, 2 runs (44 atoms): 7 s (24 k-points) and 13 s (96 k-points) on 16 vCPUs (AMD EPYC).", "r²SCAN single point with band energies, 2 runs (44 atoms, 24 k-points): 14 s (bands at 90 k-points) and 14 s (bands at 52 k-points) on 16 vCPUs (AMD EPYC).", "r²SCAN+SOC single point with band energies (44 atoms, 24 k-points, with a search for the band edges over many further k-points): 29 s on 16 vCPUs (AMD EPYC).", "Together these used 32 vCPU-minutes.", "Of these, the runs added for a study of the band edges with spin–orbit coupling (methods run: r²SCAN, r²SCAN+SOC) used 21 vCPU-minutes.", "A calculation may also rest on runs that weren't added for it."]}}